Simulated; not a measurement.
{"formula": "Si2Te3S", "space_group": "Cm", "property": "surface energy and band edges", "of": {"face": "(2 0 1)", "terminations": ["S, with Te at 0.88 Å beneath it as cut", "Te, with Te at 1.44 Å beneath it as cut"]}, "method": {"name": "r²SCAN+rVV10 on a slab", "program": "dft"}, "notes": ["The cut isn't flat, but goes round some atoms.", "The cut breaks no bond between nearest neighbours.", "The slab's two sides differ, so its energy and stress are their means, and any pair of numbers is in the order of the terminations.", "The slab is bare and stoichiometric. A learned potential (PET-OMat) chose its cut.", "The values leave out spin–orbit coupling.", "The remaining notes are on the crystal's structure and ground state.", "Without spin–orbit coupling, a narrow gap in r²SCAN+rVV10 of a compound of Sb, Te, Hg or Tl can be too wide as well as too narrow."], "caution": "Some of these results are doubtful; see the notes after them.", "structure": {"cell": {"a": 11.691, "b": 6.172, "c": 6.511, "beta": 122.79}, "sites": [["Si", "4b", 0, 0.2403, 0], ["Te", "2a", 0.1334, 0, 0.366], ["Te", "2a", 0.3617, 0, 0.0793], ["Te", "2a", 0.6264, 0, 0.8926], ["S", "2a", 0.894, 0, 0.717]], "relaxed_in": "r²SCAN+rVV10", "starting_structure": "a calculated one from the Open Quantum Materials Database", "slab": {"atoms": 42, "thickness_A": 20.6, "surface_cell": {"a": 6.17, "b": 11.28, "gamma": 74.1}}}, "values": {"mean_surface_energy_J_per_m2": null, "ionisation_energy_eV": null, "electron_affinity_eV": null}, "ground_state": {"method": "r²SCAN+rVV10", "program": "dft", "energy_above_hull_meV_per_atom": 52, "magnetic_order": "none"}, "notes_on_the_results": {"notes": ["As cut, the slab has an electric field inside, from a polar cut or from charge that passes between its sides, and it wasn't relaxed. Another termination of this face needn't have one. Such a field tilts a slab's levels, and makes its energy depend on its thickness. So its figures are unreliable, and none is given as a value."], "on_the_method": {"known_error": "None applies, since it gives no value."}}, "run_times": {"this_property": ["The learned potential PET-OMat, first guess at the structure, which DFT may not use (6 atoms): 10 s on 4 vCPUs (AMD EPYC).", "The learned potential PET-OMat, screening and relaxations of candidate slabs, 5 runs (at most 128 atoms): from 44 s (1 face) to 2.9 min (14 faces) on 16 vCPUs (AMD EPYC), summing to 7.7 min.", "r²SCAN+rVV10 single point, 7 runs (cell with vacuum): from 13 s (18 atoms, 25 k-points) to 37 s (42 atoms, 15 k-points) on 16 vCPUs (AMD EPYC), summing to 2.9 min.", "r²SCAN+rVV10 single point, 6 runs: from 18 s (18 atoms, 9 k-points, cell with vacuum) to 24 s (6 atoms, 175 k-points) on 4 vCPUs (AMD EPYC), summing to 2.1 min.", "r²SCAN+rVV10 relaxation in a fixed cell, 2 runs (16 k-points, cell with vacuum, 5 steps): 18 s (18 atoms) and 23 s (24 atoms) on 16 vCPUs (AMD EPYC).", "r²SCAN+rVV10 single point with band energies (24 atoms, 25 k-points, bands at 13 k-points, cell with vacuum): 30 s on 16 vCPUs (AMD EPYC).", "r²SCAN+rVV10 single point with band energies, 2 runs (6 atoms, bands at 1 k-point): 11 s (75 k-points) and 13 s (5×5×5 k-mesh) on 4 vCPUs (AMD EPYC).", "HSE06 single point with band energies (6 atoms, 75 k-points, bands at 3 k-points): 17 s on 16 vCPUs (AMD EPYC).", "HSE06 single point (18 atoms, 9 k-points, cell with vacuum): 29 s on 16 vCPUs (AMD EPYC).", "Together these used 3.5 vCPU-hours.", "These runs were for 5 cuts of its faces together."]}}